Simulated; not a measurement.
{"formula": "Dy2CdS4", "space_group": "Fd-3m", "property": "surface energy and band edges", "of": {"face": "(1 0 0)", "terminations": ["half a plane of Cd, with Dy2S4 at 1.40 Å beneath it as cut", "half a plane of Cd, with Dy2S4 at 1.40 Å beneath it as cut"]}, "method": {"name": "r²SCAN+rVV10 on a slab, with HSE06 for the band edges that are marked so", "program": "our DFT code", "known_error": "In our tests on ten faces, ionisation energies were on average 0.4 eV off in HSE06 and 0.8 in r²SCAN, and up to 1.1 and 1.7 too low (MgO), and seven faces' affinities 0.3 and 0.4 eV off on average, and up to 0.9 and 1.2; the surface energy is untested."}, "notes": ["The band edges are the crystal's own, and leave out the face's states in the gap, which either side may hold.", "The cut leaves half of one plane on each side, and a face that ends in a whole plane can have very different values.", "The cut breaks 6.4 Dy–S (2.72 Å) and 3.2 Cd–S (2.55 Å) bonds per nm², for the two new faces together.", "The slab's two sides end in the same planes, but their atoms may lie differently, so its energy and stress are their means, and any pair of numbers has one for each.", "The band edges leave out the 4f levels of Dy, which may really lie in the gap and set the ionisation energy or the affinity.", "The slab is bare and stoichiometric. A learned potential (PET-OMat) chose its cut and starting positions, from which r²SCAN+rVV10 relaxed it, with its middle held. A reconstruction may have been missed.", "The remaining notes are on the crystal's structure and ground state.", "Dy is calculated as trivalent, with its 4f electrons held in the core, so their moment and levels are left out. Its PAW file is pslibrary's, regenerated with an added f projector that was set by agreement with VASP.", "The gap in r²SCAN+rVV10 is typically 20 to 30% too narrow, by our tests."], "caution": "Some of these results are doubtful; see the notes after them.", "structure": {"origin_choice": 2, "cell": {"a": 11.189}, "sites": [["Dy", "16c", 0, 0, 0], ["Cd", "8b", 0.375, 0.375, 0.375], ["S", "32e", 0.2433, 0.2433, 0.2433]], "relaxed_in": "r²SCAN+rVV10", "starting_structure": "a calculated one from the Materials Project", "slab": {"atoms": 84, "thickness_A": 16.8, "surface_cell": {"a": 7.91, "b": 15.82, "gamma": 90.0}}}, "values": {"mean_surface_energy_J_per_m2": 0.77, "ionisation_energy_eV": [6.09, 5.85], "electron_affinity_eV": [4.62, 4.38], "ionisation_energy_hse06_eV": [6.41, 6.17], "electron_affinity_hse06_eV": [4.39, 4.15], "filled_surface_states_above_valence_top_eV": 0.15, "mean_tensile_surface_stress_averaged_over_directions_N_per_m": 0.6, "outer_atoms_move_out_from_slab_middle_A": [{"Cd": -1.43}, {"Cd": -1.72}]}, "ground_state": {"method": "r²SCAN+rVV10", "program": "our DFT code", "energy_above_hull_meV_per_atom": 16, "magnetic_order_without_4f_moments": "none"}, "notes_on_the_results": {"notes": ["Relaxing forms new Cd–S bonds of 2.57 Å in place of severed ones.", "It moves Cd atoms by up to 2.7 Å, so the values are of a face that has rearranged, and may no longer end as it was cut.", "The surface stress isn't converged with thickness: a thinner slab gives 0.0 N/m."]}, "run_times": {"this_property": ["The learned potential PET-OMat, first guess at the structure, which DFT may not use (14 atoms): 11 s on 4 vCPUs (AMD EPYC).", "The learned potential PET-OMat, screening and relaxations of candidate slabs, 3 runs (at most 128 atoms): from 90 s (1 face) to 5.5 min (8 faces) on 16 vCPUs (AMD EPYC), summing to 8.6 min.", "Our DFT code, r²SCAN+rVV10 single point, 17 runs: from 15 s (56 atoms, 2 k-points, cell with vacuum) to 6.2 min (70 atoms, 35 k-points, cell with vacuum) on 16 vCPUs (AMD EPYC), summing to 23 min.", "Our DFT code, r²SCAN+rVV10 single point, 3 runs: from 17 s (14 atoms, 42 k-points) to 30 s (28 atoms, 24 k-points) on 4 vCPUs (AMD EPYC), summing to 77 s.", "Our DFT code, r²SCAN+rVV10 relaxation in a fixed cell, 6 runs (6 k-points, cell with vacuum): from 49 s (42 atoms, 6 steps) to 3.9 min (84 atoms, 13 steps) on 16 vCPUs (AMD EPYC), summing to 9.9 min.", "Our DFT code, r²SCAN+rVV10 single point with band energies, 3 runs (6 k-points, bands at 14 k-points, cell with vacuum): from 90 s (70 atoms) to 2.7 min (84 atoms) on 16 vCPUs (AMD EPYC), summing to 6.0 min.", "Our DFT code, r²SCAN+rVV10 single point with band energies, 2 runs (14 atoms, bands at 1 k-point): 9 s (4×4×4 k-mesh) and 10 s (3×3×3 k-mesh) on 4 vCPUs (AMD EPYC).", "Our DFT code, HSE06 single point, 4 runs: from 39 s (14 atoms, 4×4×4 k-mesh) to 19 min (42 atoms, 4 k-points, cell with vacuum) on 16 vCPUs (AMD EPYC), summing to 51 min.", "Together these used 26 vCPU-hours.", "These runs were for 5 cuts of its faces together."]}}